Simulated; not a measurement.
{"reaction": "[Mn(H₂O)₆]²⁺ + C₂O₄²⁻ ⇌ [Mn(C₂O₄)(H₂O)₄] + 2 H₂O", "what": "Binding of C₂O₄²⁻, to give Mn(II) with 1 × oxalate, at a net charge of 0", "ligand": {"name": "oxalate", "as_a_neutral_molecule": "C₂H₂O₄", "SMILES_without_its_movable_protons,_and_with_its_donors_numbered": "[O-:1]C(=[O:2])C([O-:3])=[O:4]"}, "about": "An equilibrium in water at 25 °C and infinite dilution, of the sort that decides what wet etches, cleans and polishes dissolve and keep in solution. A complex here has one central atom, and is given in its lowest form found, with whatever number of bound waters that has. Ions and ligands are crossed to fill series, so many of these species would really precipitate, polymerise or react further, or form too slowly to be seen, and none of that is considered.", "series": ["Binding of C₂O₄²⁻, to give M(II) with 1 × oxalate, at a net charge of 0", "Binding of L, with a charge of −2, to give Mn(II) with 1 × L, at a net charge of 0", "Binding of C₂O₄²⁻, to give Mn(II) with n × oxalate, at a net charge of +2 − 2n"], "method": {"solvent": "There are two models of the water, both inside a continuum. The fuller one gives each solute 12 explicit outer waters, beyond any that are bound to its centre. The other has no outer waters. The continuum has no hydrogen bonds, and hydrates small or highly charged ions too weakly, so without outer waters a reaction that neutralises charge is often too favourable by many powers of ten.", "structures": "The learned potential OrbMol-v2, with a cheap continuum and corrections from DFT, searched the number of bound waters, the donors, the protons' places, the shape and the conformation. The lowest forms were then relaxed in B3LYP-D4 by PySCF, in C-PCM water with SMD's radii, with def2-SVP on H to F, def2-TZVP on heavier atoms (less the main groups' f functions), and diffuse functions on N, chalcogens and halogens. They were ranked by their free energy in ωB97M-V, the main method, less 8 kJ/mol for each bound water, which is our estimate of its gain from outer waters. The lowest was given outer waters, as were any close second and any likely form with one or two more bound waters, which may last only among outer ones. The lowest of those was then taken, by that method and the potential's vibrations, or by DFT's own where those were in doubt. It's used in every method. The model with no outer waters uses the form from which that cluster was begun, which needn't be its own lowest. Except under its clusters, a species is described below as it is with no outer waters.", "outer_waters": "The learned potential searched about 250 arrangements of the outer waters on that form, and B3LYP-D4 relaxed the whole of the likeliest cluster in which the solute keeps its protons and ligands. Its vibrations are from one-sided differences of DFT's forces, less the potential's estimate of their anharmonic error. A solute X has the chemical potential of X(H₂O)₁₂, less that of (H₂O)₁₂ at a twelfth of the liquid's concentration. One minimum so stands for the liquid's many arrangements. Bound waters may come off as it relaxes, which leaves more than 12 outer ones, and those further ones are subtracted at water's own chemical potential. The solute's conformation isn't searched again among the waters, so it may keep an inner hydrogen bond that they would really open. A free ligand, or an ion with only water's ligands, usually has the mean of two or three independent searches. Any CCSD(T) value with outer waters is ωB97M-V's, plus what CCSD(T) changes in the reaction without them, in which each proton is for this counted as H₃O⁺ less H₂O. There is none if a species has another form among the waters.", "free_energies": "All methods share the terms for nuclear motion: a rigid rotor with B3LYP-D4's unscaled harmonic vibrations, from differences of its forces, with Grimme's free-rotor entropy for modes under about 100 cm⁻¹. Small imaginary wavenumbers, which waters' nearly free turns often give, count as real. The terms include the spin's multiplicity and the symmetry number, which for a complex and its clusters is that of its donors on the nearest ideal polyhedron, halved if it's chiral and its ligand isn't. A linear complex has the whole molecule's, if that is larger. Other forms, conformers and orbital degeneracy aren't counted. Solutes are at 1 mol/L, and water is the pure liquid.", "energies": "Final energies are single points by PySCF, in the def2-TZVPD basis with density fitting, in SMD's continuum of water at 25 °C, with SMD18's radii for Br and I and at least 2 Å for each metal. Elements past Kr have def2's scalar-relativistic core potentials, and there is no other relativity, no spin–orbit coupling and no counterpoise correction. The second continuum is C-PCM, with 1.2 times the van der Waals radii (1.32 Å for H, and at least 2.4 Å for metals) and no surface tensions. The values in a vacuum are on the same structures. There most ions with two or more negative charges don't bind their last electrons, which only the basis holds in. Open shells are unrestricted. Several fillings of the centre's open shell were tried where its levels lie close.", "water": "With outer waters, a water molecule's chemical potential is the step from (H₂O)₁₂ to (H₂O)₁₃, by the means of about 16 searches of each. Without them, it's that of one molecule in the continuum, at 55.34 mol/L.", "properties": "Charges, spins and Wiberg's bond orders are of ωB97M-V's orbitals in SMD, in intrinsic atomic orbitals that are built on the free atoms' Hartree–Fock orbitals. The frontier levels are that calculation's too, where the lowest empty one is often a diffuse state, and the dipole is about the centre of mass.", "tests": "Of 464 species that were searched again with twice the starts, 13 came out over 14 kJ/mol lower with outer waters, which is 2.5 powers of ten in a constant, and 13 as much higher. The largest fall was 25 kJ/mol. Of 925 searches of outer waters on ions that had several, 1 ended over 25 kJ/mol above their middle one, or the lower of two. Such a stray is left out, but wouldn't be noticed in a complex with a ligand, which nearly always has only one. In 189 reactions with no outer waters, ωB97M-V/def2-QZVPPD was 2.9 kJ/mol from the main method on average (4.2% of their free energies' mean size). In 189 reactions with no outer waters, ωB97M-V by Psi4 was 0.9 kJ/mol from the main method on average (1.3% of their free energies' mean size).", "runs": "The runs below include those on rival forms, whose warnings needn't apply to the forms that are used."}, "results": [{"model": "with 12 outer waters", "equation": "[Mn(H₂O)₆]²⁺ + C₂O₄²⁻ ⇌ [Mn(C₂O₄)(H₂O)₄] + 2 H₂O", "known_error": "Against 553 binding constants that were measured, or follow from measured constants, ωB97M-V's values with 12 outer waters were 2.5 powers of ten off on average (50% of their mean size), with a mean error of +1.8. The other methods' average misses were: PBE0-D3(BJ) 3.3, r²SCAN-D4 2.9, CCSD(T) 2.5 (on 131). Between like-charged cases that differ only in the ion or the ligand, the 2741 changes were off by 67% of their measured mean size, and 92% of the 1754 of a power of ten or more had the right sign. Within one oxidation state, the 2708 changes were off by 67% of their measured mean size, and 92% of the 1736 of a power of ten or more had the right sign. The check of ωB97M-V, whose marks were 2 powers of ten, 50% and 85%, was missed. For the 172 with a ligand that we class, like this one, as binding by two donors, the mean error was +2.3, with a standard deviation of 1.8. For the 77 with this case's charges, the mean error was +2.1, with a standard deviation of 2.1. For the 22 with this ion, the mean error was +1.9, with a standard deviation of 3.3. For the 9 with this ligand, the mean error was +1.9, with a standard deviation of 1.5.", "scatter": "Independent searches of one solute's outer waters scatter by about 6 kJ/mol, which here is a standard deviation of about 1.4 in the value.", "log₁₀ K of binding": {"ωB97M-V": 6.6, "PBE0-D3(BJ)": 7.4, "r²SCAN-D4": 7.2}, "agreement": "The 3 methods agree in sign, and span 0.8, or 12% of ωB97M-V's value. They share the structures and the model of the water, whose errors aren't in that spread."}, {"model": "with no outer waters", "equation": "[Mn(H₂O)₆]²⁺ + C₂O₄²⁻ ⇌ [Mn(C₂O₄)(H₂O)₄] + 2 H₂O", "known_error": "Against 553 binding constants that were measured, or follow from measured constants, ωB97M-V's values with no outer waters were 9.3 powers of ten off on average (185% of their mean size), with a mean error of +9.3. The other methods' average misses were: PBE0-D3(BJ) 10.0, r²SCAN-D4 10.1, LC-ωPBE-D3(BJ) 10.4, CCSD(T) 9.1 (on 188). Between like-charged cases that differ only in the ion or the ligand, the 2741 changes were off by 121% of their measured mean size, and 93% of the 1754 of a power of ten or more had the right sign. Within one oxidation state, the 2708 changes were off by 120% of their measured mean size, and 93% of the 1736 of a power of ten or more had the right sign. The check of ωB97M-V, whose marks were 2 powers of ten, 50% and 85%, was missed. For the 172 with a ligand that we class, like this one, as binding by two donors, the mean error was +9.8, with a standard deviation of 4.6. For the 77 with this case's charges, the mean error was +10.2, with a standard deviation of 3.4. For the 22 with this ion, the mean error was +7.7, with a standard deviation of 5.3. For the 9 with this ligand, the mean error was +8.8, with a standard deviation of 1.9.", "log₁₀ K of binding": {"ωB97M-V": 13.2, "PBE0-D3(BJ)": 12.9, "r²SCAN-D4": 13.3, "LC-ωPBE-D3(BJ)": 13.4}, "agreement": "The 4 methods agree in sign, and span 0.5, or 4% of ωB97M-V's value. They share the structures and the model of the water, whose errors aren't in that spread.", "in_another_continuum": {"ωB97M-V in C-PCM": 18.9}}], "free_energy's_parts_kJ_per_mol": {"ωB97M-V energy in a vacuum": -1492.5, "ωB97M-V SMD solvation": 1429.6, "B3LYP-D4 nuclear motion, with spin and symmetry": -12.3, "total with no outer waters": -75.2, "ωB97M-V change to the model with outer waters": 37.5, "total with 12 outer waters": -37.6}, "species": [{"species": "[Mn(H₂O)₆]²⁺", "spin": "sextet", "spins_tried": ["sextet"], "ωB97M-V_⟨S²⟩": 8.752, "coordination_number": 6, "shape": "octahedral", "bonds_to_the_centre": [{"donor": "H₂O", "B3LYP-D4_lengths_Å": [2.21, 2.212, 2.213, 2.213, 2.215, 2.215], "ωB97M-V_bond_orders": [0.15, 0.15, 0.15, 0.15, 0.15, 0.15]}], "ωB97M-V_charges_e": {"Mn": 1.48, "H₂O, on average": 0.09}, "ωB97M-V_spin_on_the_centre": 4.81, "most_positive_proton": {"on": "O", "ωB97M-V_charge_e": 0.435, "B3LYP-D4_bond_length_Å": 0.971}, "ωB97M-V_levels_eV": {"highest filled": -10.016, "lowest empty": 0.285}, "ωB97M-V_dipole_D": 3.4, "ωB97M-V_SMD_solvation_energy_kJ_per_mol": -900.8, "B3LYP-D4_zero_point_energy_kJ_per_mol": 376.2, "symmetry_number": 24, "searched": {"relaxations by the learned potential": 264, "constitutions ranked by DFT": 10, "forms that DFT began to relax": 6}, "other_forms": [{"form": "[Mn(H₂O)₇]²⁺", "spin": "sextet", "shape": "capped trigonal prismatic", "donors": {"H₂O": 7}, "free_energy_above_it_with_no_outer_waters_kJ_per_mol": {"ωB97M-V": 15.7, "PBE0-D3(BJ)": 20.6, "r²SCAN-D4": 13.2, "LC-ωPBE-D3(BJ)": 22.6}}, {"form": "[Mn(H₂O)₅]²⁺", "spin": "sextet", "shape": "trigonal bipyramidal", "donors": {"H₂O": 5}, "free_energy_above_it_with_no_outer_waters_kJ_per_mol": {"ωB97M-V": 18.7, "PBE0-D3(BJ)": 15.2, "r²SCAN-D4": 19.7, "LC-ωPBE-D3(BJ)": 13.6}}], "forms_compared_with_outer_waters": {"about": "Each is from its own search, and as DFT left it. Their free energies are by ωB97M-V and the learned potential's vibrations, and are unsure by about 10 kJ/mol. ", "forms": [{"form": "[Mn(H₂O)₆]²⁺", "spin": "sextet", "shape": "octahedral", "donors": {"H₂O": 6}, "free_energy_kJ_per_mol": 0}, {"form": "[Mn(H₂O)₇]²⁺", "spin": "sextet", "shape": "capped trigonal prismatic", "donors": {"H₂O": 7}, "free_energy_kJ_per_mol": 14}]}, "its_clusters_with_outer_waters": [{"hydrogen_bonds_given_to_the_outer_waters": 12, "hydrogen_bonds_taken_from_them": 3, "ωB97M-V_charge_on_them_e": 0.6, "B3LYP-D4_bonds_to_the_centre_Å": {"H₂O": [2.188, 2.193, 2.224, 2.242, 2.256, 2.274]}, "ωB97M-V_chemical_potential_less_that_with_no_outer_waters_kJ_per_mol": -12.7}, {"hydrogen_bonds_given_to_the_outer_waters": 12, "hydrogen_bonds_taken_from_them": 4, "ωB97M-V_charge_on_them_e": 0.56, "B3LYP-D4_bonds_to_the_centre_Å": {"H₂O": [2.191, 2.219, 2.229, 2.239, 2.254, 2.256]}, "ωB97M-V_chemical_potential_less_that_with_no_outer_waters_kJ_per_mol": -19.8}]}, {"species": "C₂O₄²⁻", "spin": "singlet", "ωB97M-V_most_negative_donor's_charge_e": -0.78, "ωB97M-V_levels_eV": {"highest filled": -8.676, "lowest empty": 1.176}, "ωB97M-V_dipole_D": 0.0, "ωB97M-V_SMD_solvation_energy_kJ_per_mol": -932.7, "B3LYP-D4_zero_point_energy_kJ_per_mol": 61.3, "symmetry_number": 4, "searched": {"relaxations by the learned potential": 176, "constitutions ranked by DFT": 1, "forms that DFT began to relax": 2}, "its_clusters_with_outer_waters": [{"hydrogen_bonds_given_to_the_outer_waters": 0, "hydrogen_bonds_taken_from_them": 8, "ωB97M-V_charge_on_them_e": -0.58, "ωB97M-V_chemical_potential_less_that_with_no_outer_waters_kJ_per_mol": -24.8}, {"hydrogen_bonds_given_to_the_outer_waters": 0, "hydrogen_bonds_taken_from_them": 8, "ωB97M-V_charge_on_them_e": -0.53, "ωB97M-V_chemical_potential_less_that_with_no_outer_waters_kJ_per_mol": -19.6}, {"hydrogen_bonds_given_to_the_outer_waters": 0, "hydrogen_bonds_taken_from_them": 8, "ωB97M-V_charge_on_them_e": -0.59, "ωB97M-V_chemical_potential_less_that_with_no_outer_waters_kJ_per_mol": -25.5}]}, {"species": "[Mn(C₂O₄)(H₂O)₄]", "spin": "sextet", "spins_tried": ["sextet"], "ωB97M-V_⟨S²⟩": 8.752, "coordination_number": 6, "shape": "octahedral", "opposite_each_other": ["H₂O and H₂O", "H₂O and carboxyl O of C₂O₄", "H₂O and carboxyl O of C₂O₄"], "bonds_to_the_centre": [{"donor": "carboxyl O of C₂O₄", "B3LYP-D4_lengths_Å": [2.146, 2.15], "ωB97M-V_bond_orders": [0.19, 0.18]}, {"donor": "H₂O", "B3LYP-D4_lengths_Å": [2.222, 2.233, 2.242, 2.258], "ωB97M-V_bond_orders": [0.14, 0.14, 0.14, 0.14]}], "ωB97M-V_charges_e": {"Mn": 1.45, "C₂O₄": -1.77, "H₂O, on average": 0.08}, "ωB97M-V_spin_on_the_centre": 4.79, "most_positive_proton": {"on": "O", "ωB97M-V_charge_e": 0.433, "B3LYP-D4_bond_length_Å": 0.971}, "ωB97M-V_levels_eV": {"highest filled": -8.836, "lowest empty": 0.504}, "ωB97M-V_dipole_D": 27.67, "ωB97M-V_SMD_solvation_energy_kJ_per_mol": -342.3, "B3LYP-D4_zero_point_energy_kJ_per_mol": 316.5, "symmetry_number": 2, "searched": {"relaxations by the learned potential": 660, "constitutions ranked by DFT": 80, "forms that DFT began to relax": 15}, "other_forms": [{"form": "[Mn(C₂O₄)(H₂O)₅]", "spin": "sextet", "shape": "pentagonal bipyramidal", "donors": {"carboxyl O of C₂O₄": 2, "H₂O": 5}, "free_energy_above_it_with_no_outer_waters_kJ_per_mol": {"ωB97M-V": 18.8, "PBE0-D3(BJ)": 23.5, "r²SCAN-D4": 17.7, "LC-ωPBE-D3(BJ)": 25.6}}, {"form": "[Mn(C₂O₄)(H₂O)₃]", "spin": "sextet", "shape": "trigonal bipyramidal", "donors": {"carboxyl O of C₂O₄": 2, "H₂O": 3}, "free_energy_above_it_with_no_outer_waters_kJ_per_mol": {"ωB97M-V": 13.1, "PBE0-D3(BJ)": 8.5, "r²SCAN-D4": 12.8, "LC-ωPBE-D3(BJ)": 7.5}}], "B3LYP-D4_harmonic_wavenumbers_cm⁻¹": "28i 37 42 42 62 73 78 86 89 98 104 112 118 134 200 203 247 271 275 286 300 316 331 346 367 452 467 479 488 493 495 573 767 860 890 1328 1436 1574 1574 1574 1580 1648 1649 3753 3754 3755 3756 3828 3829 3832 3834", "B3LYP-D4_atoms_Å": "Mn 0.000 0.000 0.000; O -1.677 1.339 -0.008; C -1.809 2.085 1.019; O -2.712 2.914 1.201; C -0.705 1.905 2.131; O 0.189 1.033 1.876; O -0.770 2.600 3.156; O 1.948 -1.026 0.369; O 1.174 1.459 -1.233; O -1.129 -1.713 0.944; O -0.433 -1.118 -1.871; H 2.001 -1.965 0.127; H 2.276 -0.978 1.282; H 0.665 2.077 -1.782; H 1.870 1.109 -1.813; H -1.986 -1.905 0.529; H -1.333 -1.569 1.883; H -0.534 -2.082 -1.806; H 0.165 -0.970 -2.622", "forms_compared_with_outer_waters": {"about": "Each is from its own search, and as DFT left it. Their free energies are by ωB97M-V and the learned potential's vibrations, and are unsure by about 10 kJ/mol. ", "forms": [{"form": "[Mn(C₂O₄)(H₂O)₄]", "spin": "sextet", "shape": "octahedral", "donors": {"carboxyl O of C₂O₄": 2, "H₂O": 4}, "free_energy_kJ_per_mol": 0}, {"form": "[Mn(C₂O₄)(H₂O)₅]", "spin": "sextet", "shape": "pentagonal bipyramidal", "donors": {"carboxyl O of C₂O₄": 2, "H₂O": 5}, "free_energy_kJ_per_mol": 20}]}, "its_clusters_with_outer_waters": [{"hydrogen_bonds_given_to_the_outer_waters": 8, "hydrogen_bonds_taken_from_them": 7, "ωB97M-V_charge_on_them_e": 0.08, "B3LYP-D4_bonds_to_the_centre_Å": {"carboxyl O of C₂O₄": [2.181, 2.186], "H₂O": [2.168, 2.228, 2.256, 2.262]}, "ωB97M-V_chemical_potential_less_that_with_no_outer_waters_kJ_per_mol": -20.2}], "the_first_cluster's_B3LYP-D4_atoms_Å": "Mn 0.000 0.000 0.000; O -1.649 1.428 0.027; C -1.732 2.201 1.034; O -2.675 2.967 1.293; C -0.521 2.128 2.027; O 0.396 1.309 1.706; O -0.541 2.831 3.052; O 1.850 -1.220 0.422; O 1.033 1.348 -1.494; O -1.136 -1.401 1.307; O -0.472 -1.181 -1.757; H 1.569 -2.160 0.456; H 2.153 -0.981 1.338; H 0.529 1.281 -2.338; H 1.927 0.958 -1.668; H -2.067 -1.548 0.987; H -1.180 -1.166 2.271; H -1.031 -1.990 -1.771; H -0.623 -0.654 -2.574; O -3.215 1.466 -3.679; H -3.533 1.095 -2.816; H -3.722 0.998 -4.360; O 3.386 -0.018 -1.543; H 3.529 -0.584 -2.317; H 2.966 -0.601 -0.870; O -1.774 -3.553 -1.354; H -1.841 -4.265 -2.007; H -1.051 -3.810 -0.736; O -5.189 2.492 0.237; H -4.291 2.726 0.579; H -5.457 3.252 -0.302; O -0.601 0.764 -3.657; H -1.550 1.054 -3.729; H -0.280 0.665 -4.565; O -1.267 -0.848 3.943; H -0.694 -0.160 4.366; H -1.129 -1.650 4.469; O 0.281 -3.579 0.531; H 0.408 -4.281 1.187; H -0.272 -2.888 0.976; O 0.219 1.167 5.107; H 1.168 0.980 5.056; H 0.062 1.857 4.419; O -3.519 -1.918 0.143; H -3.082 -2.534 -0.482; H -3.714 -1.105 -0.379; O 2.377 -0.157 2.860; H 2.018 -0.697 3.579; H 1.659 0.483 2.639; O -3.856 0.511 -1.200; H -3.021 0.853 -0.789; H -4.532 1.103 -0.798; O 0.965 3.904 -0.382; H 1.009 3.015 -0.802; H 1.270 4.514 -1.069"}], "run_times": ["a search by a learned potential (OrbMol-v2, with a cheap continuum), with single points by B3LYP-D4 in C-PCM water in PySCF, 3 runs (3 to 22 atoms): 18 to 195 s each on 8 vCPUs (AMD EPYC).", "relaxation of the likeliest forms by B3LYP-D4 in C-PCM water, in PySCF, 2 runs (19 to 22 atoms): 229 to 803 s each on 8 vCPUs (AMD EPYC).", "a search by a learned potential (OrbMol-v2, with a cheap continuum), with single points and forces by B3LYP-D4 in C-PCM water in PySCF (22 atoms): 303 s on 8 vCPUs (AMD EPYC).", "relaxation of the likeliest forms by B3LYP-D4 in C-PCM water, in PySCF, 2 runs (3 to 6 atoms): 17 to 27 s each on 4 vCPUs (AMD EPYC).", "vibrations by B3LYP-D4 in C-PCM water, in PySCF, 2 runs (3 to 6 atoms): 5 to 36 s each on 4 vCPUs (AMD EPYC).", "def2-TZVPD single points in PySCF, in four functionals in SMD water, and in ωB97M-V also in C-PCM and a vacuum, 12 runs (3 to 22 atoms): 11 to 1,408 s each on 4 vCPUs (AMD EPYC, Intel Xeon).", "vibrations by B3LYP-D4 in C-PCM water, in PySCF, 6 runs (16 to 22 atoms): 174 to 712 s each on 16 vCPUs (AMD EPYC).", "a search of outer waters by a learned potential (OrbMol-v2, with a cheap continuum), 9 runs (42 to 58 atoms): 415 to 1,579 s each on 32 vCPUs (AMD EPYC, Intel Xeon).", "relaxation with outer waters by B3LYP-D4 in C-PCM water, in PySCF, 7 runs (42 to 58 atoms): 591 to 2,362 s each on 16 vCPUs (AMD EPYC, Intel Xeon).", "def2-TZVPD single points in PySCF, in three functionals in SMD water, 5 runs (42 to 55 atoms): 539 to 1,376 s each on 16 vCPUs (AMD EPYC, Intel Xeon).", "def2-TZVPD single points in PySCF, in three functionals in SMD water, 4 runs (55 to 58 atoms): 956 to 1,102 s each on 32 vCPUs (AMD EPYC, Intel Xeon).", "vibrations with outer waters by B3LYP-D4 in C-PCM water, in PySCF, 13 runs (42 to 55 atoms): 1,340 to 2,266 s each on 32 vCPUs (AMD EPYC, Intel Xeon).", "a search by a learned potential (OrbMol-v2, with a cheap continuum), with single points by B3LYP-D4 in C-PCM water in PySCF (22 atoms): 362 s on 16 vCPUs (AMD EPYC).", "relaxation of the likeliest forms by B3LYP-D4 in C-PCM water, in PySCF, 3 runs (22 to 25 atoms): 237 to 840 s each on 16 vCPUs (AMD EPYC).", "a search by a learned potential (OrbMol-v2, with a cheap continuum), with single points and forces by B3LYP-D4 in C-PCM water in PySCF, 2 runs (22 to 25 atoms): 382 to 521 s each on 16 vCPUs (AMD EPYC, Intel Xeon).", "relaxation with outer waters by B3LYP-D4 in C-PCM water, in PySCF, 2 runs (55 to 58 atoms): 988 to 1,062 s each on 32 vCPUs (AMD EPYC, Intel Xeon)."]}